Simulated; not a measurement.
{"step": "Ir(CO)* → Ir* + CO*", "covered_by": "Al(CH3)*, 7 in the cell, or 6.8 a nm²", "face": "IrAl(110)", "about": "Part of a network of reactions for the thermal atomic layer deposition of IrAl on itself. The slab was cut from the crystal at rev-vdW-DF2's lattice (a = 3.006 Å), and is 6.5 Å thick, with its lowest 50% of atoms held and Al and Ir outermost. In rev-vdW-DF2 it had the lowest surface energy, by only 1 to 3%, of 8 endings of 5 low-index faces that aren't polar, each in its smallest cell, at chemical potentials midway between those of the film's equilibria with its two neighbouring solids. In rev-vdW-DF2's tests of this slab with Cl, CO and an adatom, a finer k-mesh than the energies' moved an energy of adsorption by up to 0.04 eV (2.2%), a wider cell (where the site was the same) by 0.02 eV (1.0%), and more held layers by 0.08 eV (4.1%), where the percentages are of those energies' mean size.", "method": "Plane-wave PAW DFT in our DFT code. rev-vdW-DF2 made the structures and vibrations, from starts that learned potentials proposed, and r²SCAN+rVV10, optB88-vdW and RPBE are single points on those structures. optB88-vdW is close kin to rev-vdW-DF2, so their agreement shows little. RPBE has no dispersion, so it binds large fragments too weakly, to the slab and to each other. A star marks what is adsorbed. Energies are electronic, with no zero-point energy unless they say so. PET-MAD ran with D3 dispersion. The slab is Al32Ir32, with its lowest 32 atoms held, in a cell of 1.02 nm² by 27.5 Å, with a dipole correction. Its k-mesh is 2×2 shifted for structures and 3×3 for energies, which are extrapolated from a Gaussian smearing of 0.2 eV. Each energy had a search for lower electronic states. rev-vdW-DF2's also tested for a magnet, and the other methods have spin only where it found one. In a bond or a structure the slab's atoms are marked (s) and the layer's (l), and z is from the slab's highest atom under the layer alone. Atoms count as bonded within 1.22 times the sum of their covalent radii plus 0.1 Å, and hollows of different stacking aren't told apart. Wavenumbers are with the slab held still, so by the reduced mass the stretch of a bond to one of its atoms is too low, by up to about half where that atom is much the lighter. The layer is held still too, so the stretch of a heavy atom's bond to one of its light atoms can be several times too low. The layer's copies are spectators, and whatever the equation names is added to them. Every structure has that same count, which stay whole on the slab but are arranged anew, and its energy is taken against the layer alone, as its own search arranged it, which needn't be the lowest way. What is added can squeeze the spectators into the rest of a small cell, which can cost more than on a wide face at this coverage. Only a metal atom that is added, bare or in a complex, may bond to spectators, and not if one of its ligands is their like. Any other bond to one counts as another species, and so as another step. Whether such a layer would form, or last at a process's temperature, isn't tested here. Each reactant and product is at its lowest found, in a cell of its own with the whole layer.", "the_layer_alone_in_rev-vdW-DF2": {"copies_by_their_bonds": {"Al to 2 Al and 2 Ir": 7}, "contacts_of_bonding_length_between_copies": {"Al–Al": 4}}, "search": "The learned potential PET-MAD began 18 scans and 40 guesses with the bonds half made, tried tops in 112 further arrangements of the spectators, and refined the lowest. DFT tried 1 of its lowest paths, and a lower one may exist. Moves between sites, of the spectators too, are taken to be faster than the step.", "known_errors": ["Against 15 barriers of small molecules on Ru, Rh, Ir and NiAl, derived from measurements (three are those of functionals that match molecular beams, one of them RPBE), the mean absolute error was 0.41 eV (46% of the mean size) in rev-vdW-DF2, 0.50 (55%) in r²SCAN+rVV10, 0.35 (39%) in optB88-vdW and 0.16 (18%) in RPBE. On average rev-vdW-DF2 put the 7 from the gas 0.56 eV (77%) too low, the 5 splittings on the surface 0.29 eV (31%) too low and the 3 recombinations 0.28 eV (22%) too high. In rev-vdW-DF2, 29 differences between them of over 0.2 eV (0.87 on average) were 58% off, and 86% had the right sign. So rev-vdW-DF2 missed our pass mark (0.2 eV and 25%, with differences under 50% off and 85% right in sign). RPBE met it. Trends between faces are barely tested. No measured case had a halogen, a precursor or a large ligand, or was on Mo or a silicide.", "In all 26 whole reactions that were checked against tabulated enthalpies (of metal halides, carbonyls and RuO₄), all four methods put the way from the gaseous precursor to the film too far uphill, by a mean 1.6 to 1.9 eV a molecule (47% to 57% of the mean size). Their spread doesn't show this error, and how it's shared among the steps is unknown.", "That check is of clean faces. Among spectators only two values were checked, water's binding among O on Ru and CO's barrier to burning among O on Rh (with 0.44 of a layer, against the measured 0.5), and the mean absolute error was 0.18 eV (20% of the mean size) in rev-vdW-DF2, 0.33 (37%) in r²SCAN+rVV10, 0.18 (21%) in optB88-vdW and 0.27 (30%) in RPBE. These are too few for a pass.", "A lower arrangement may exist. A fragment that is no step's reactant has seldom had such a start.", "Of 161 random states and tops on covered faces, a search twice as long from another seed found one lower by over 0.1 eV for 29 (18%), by 1.12 eV at most, and only a higher one for 25. It found one for 1 of the 2 that had none.", "In 14 random cases with no spin in the narrower cells, VASP's r²SCAN+rVV10 gave the saddles' heights over their two ends within 0.008 eV of this program's on average (1.0% of their mean size), and 0.04 eV at worst."], "outcome": "The top is a saddle that was converged on DFT's forces, with a negative curvature along its mode. DFT relaxations from its two sides gave the structures before and after it. Those could stop at 0.05 eV/Å, so either may be a shelf and no true minimum.", "top_above_the_reactants_eV": {"covered": {"rev-vdW-DF2": 2.93, "r²SCAN+rVV10": 3.08, "optB88-vdW": 2.97, "RPBE": 3.27, "range": "0.34 eV, 11% of their mean size (0.15 eV without RPBE)"}, "clean": {"rev-vdW-DF2": 0.66, "r²SCAN+rVV10": 0.62, "optB88-vdW": 0.73, "RPBE": 0.85}}, "top_above_the_products_eV": {"covered": {"rev-vdW-DF2": 0.95, "r²SCAN+rVV10": 0.84, "optB88-vdW": 1.04, "RPBE": 1.11, "range": "0.27 eV, 27% of their mean size (0.20 eV without RPBE)"}, "clean": {"rev-vdW-DF2": 0.5, "r²SCAN+rVV10": 0.48, "optB88-vdW": 0.55, "RPBE": 0.65}}, "reaction_energy_eV": {"covered": {"rev-vdW-DF2": 1.98, "r²SCAN+rVV10": 2.25, "optB88-vdW": 1.93, "RPBE": 2.16, "range": "0.32 eV, 15% of their mean size (0.32 eV without RPBE)", "signs": "agree"}, "clean": {"rev-vdW-DF2": 0.16, "r²SCAN+rVV10": 0.14, "optB88-vdW": 0.18, "RPBE": 0.21}}, "rise_of_the_top_from_the_clean_face_eV": {"rev-vdW-DF2": -0.09, "r²SCAN+rVV10": 0.04, "optB88-vdW": -0.03, "RPBE": 0.61, "range": "0.70 eV, 364% of their mean size (0.13 eV without RPBE)", "signs": "differ"}, "rates": {"about": "By transition-state theory, at kT/h over the highest in free energy of the top and the two sides, with no tunnelling, diffusion or count of equivalent paths. Where two fragments meet, a constant is per site, and is to be multiplied by both coverages. The adsorbate's atoms vibrate harmonically on a rigid slab, with imaginary modes and those under 50 cm⁻¹ raised to that, which understates the entropy of what is loosely bound. They leave out the layer's own vibrations and the entropy of its arrangements.", "°C": [200, 300, 400], "forward": {"rev-vdW-DF2_zero_point_change_to_the_top_eV": -0.04, "rev-vdW-DF2_prefactor_over_the_top_at_300_°C_per_s": "1.7e+12", "log10_rate_constant_per_s": {"rev-vdW-DF2": [-18.5, -13.1, -9.3], "r²SCAN+rVV10": [-20.2, -14.5, -10.5], "optB88-vdW": [-19.0, -13.5, -9.7], "RPBE": [-22.2, -16.1, -11.9], "range": [3.7, 3.0, 2.6], "range_without_RPBE": [1.7, 1.4, 1.2]}}, "backward": {"rev-vdW-DF2_zero_point_change_to_the_top_eV": -0.04, "rev-vdW-DF2_prefactor_over_the_top_at_300_°C_per_s": "3.7e+12", "log10_rate_constant_per_s": {"rev-vdW-DF2": [2.9, 4.6, 5.8], "r²SCAN+rVV10": [4.1, 5.6, 6.7], "optB88-vdW": [1.9, 3.8, 5.1], "RPBE": [1.1, 3.2, 4.6], "range": [3.0, 2.4, 2.1], "range_without_RPBE": [2.2, 1.8, 1.6]}}}, "in_rev-vdW-DF2": {"apart": {"Ir(CO)*": "Ir to 2 Al and 2 Ir; Ir to a spectator's Al (×4)", "Ir*": "Ir to 2 Al and 2 Ir; Ir to a spectator's Al (×4)", "CO*": "C to 1 Ir"}, "along_the_path": {"before": {"eV_against_the_top_on_the_structures_mesh": -0.06, "parting_Ir1–C2_Å": 2.17, "bonded": "Ir to 2 Al and 2 Ir; C to 1 Al and 2 Ir; Ir to a spectator's Al (×3)"}, "top": {"eV_against_the_top_on_the_structures_mesh": 0.0, "parting_Ir1–C2_Å": 2.54, "bonded": "Ir to 2 Al and 2 Ir; C to 2 Ir; Ir to a spectator's Al (×3)"}, "after": {"eV_against_the_top_on_the_structures_mesh": -0.09, "parting_Ir1–C2_Å": 3.16, "bonded": "Ir to 2 Al and 2 Ir; C to 1 Al and 2 Ir; Ir to a spectator's Al (×3)"}}, "at_the_top": {"bonds_to_the_slab_Å": {"Ir1–Al(s)": [2.38, 2.45], "Ir1–Ir(s)": [2.86, 2.92], "C2–Ir(s)": [2.06, 2.15]}, "own_bonds_Å": {"C2–O3": 1.21}, "bader_charge_e": -3.11, "bader_charges_e": {"Ir1": -2.58, "C2": 0.6, "O3": -1.13}, "work_function_eV": {"the_layer_alone": 3.71, "with_it": 4.3}, "wavenumbers_cm-1": "74i 111 147 149 211 230 336 405 1601", "to_the_nearest_spectators_Å": ["Ir1–Al(l) 2.45", "Ir1–Al(l) 2.48", "Ir1–Al(l) 2.51"], "structure_Å": "Ir1 0.00 0.00 1.72; C2 2.53 0.06 1.48; O3 2.81 -0.01 2.66; Al(s) 0.87 1.35 -0.13; Al(s) -0.89 -1.23 -0.12; Ir(s) 1.93 -1.17 -0.05; Ir(s) -1.77 1.37 -0.15; Ir(s) 3.48 1.22 -0.06; Al(l) -2.44 -0.01 2.00; Al(l) 0.77 -2.33 2.07; Al(l) -0.77 2.37 2.00"}}, "run_times": ["a search for a fragment's layers with the learned potential PET-MAD (124 atoms): 3,212 s on 16 vCPUs (AMD EPYC).", "anneals by molecular dynamics, and relaxations with a learned potential, and not DFT (99 atoms): 97 s on one shared H100.", "relaxations with a learned potential, and not DFT (99 atoms): 1 s on one shared H100.", "rev-vdW-DF2 relaxation of a slab in our DFT code, 5 runs (99 atoms): 77 to 214 s each on 16 vCPUs (AMD EPYC, Intel Xeon).", "rev-vdW-DF2 single point on a slab in our DFT code, with a search for lower electronic states, 4 runs (99 to 102 atoms): 19 to 646 s each on 16 vCPUs (AMD EPYC, Intel Xeon).", "a search for a fragment's poses with the learned potential PET-MAD (67 atoms): 257 s on 16 vCPUs (AMD EPYC).", "a search for a step's saddles with the learned potential PET-MAD, 2 runs (67 to 102 atoms): 433 to 1,437 s each on 16 vCPUs (AMD EPYC).", "a search for a fragment's poses among spectators with the learned potential PET-MAD (102 atoms): 665 s on 16 vCPUs (AMD EPYC).", "rev-vdW-DF2 search for a saddle and its ends in our DFT code, with the learned potential PET-MAD choosing the steps (102 atoms): 441 s on 16 vCPUs (AMD EPYC).", "r²SCAN+rVV10 single point on a slab in our DFT code, with a search for lower electronic states, 2 runs (99 to 102 atoms): 136 to 272 s each on 16 vCPUs (AMD EPYC, Intel Xeon).", "optB88-vdW single point on a slab in our DFT code, with a search for lower electronic states, 2 runs (99 to 102 atoms): 36 to 115 s each on 16 vCPUs (AMD EPYC, Intel Xeon).", "RPBE single point on a slab in our DFT code, with a search for lower electronic states, 2 runs (99 to 102 atoms): 45 to 60 s each on 16 vCPUs (Intel Xeon).", "rev-vdW-DF2 force constants of an adsorbate by finite differences in our DFT code (102 atoms): 489 s on 16 vCPUs (Intel Xeon)."]}